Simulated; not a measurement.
{"formula": "Zr2S3", "space_group": "P2_1/m", "property": "optical response and colour of a metal", "method": {"name": "r²SCAN", "program": "dft", "known_error": "In our tests on 21 metals, its reflectance near 633 nm missed the measured one by 4 percentage points in the median, but by 19 to 28 in copper, TiN and AuAl₂, and in an earlier test by 38 in VN."}, "notes": ["The spectrum is that of independent particles, without local fields or spin–orbit coupling. The free electrons' damping isn't calculated, but taken as 0.1 eV. The transitions between bands are smeared by 0.1 eV, and their lifetimes, which would smooth peaks and dips, are left out.", "A reflectance is a flat surface's at normal incidence, and the colour is that of its mirror reflection in daylight. They and ε are means over polarisations. The film is free-standing and has that mean ε, and the sunlight is AM1.5G. The sphere is far smaller than the wavelength, and a value for a range is a mean over photon energy. The dip is the lowest clear local minimum from 390 to 750 nm, and its place is only rough."], "caution": "The crystal's structure or ground state is in some doubt; see the notes after the results.", "values": {"unscreened_plasma_energy_of_free_electrons_eV": null, "polarisation_of_plasmon_and_onset": "none, as they are those of the mean ε", "lowest_plasmon_eV": null, "interband_onset_eV": null, "reflectance_percent": {"450 nm": 25, "550 nm": 16, "633 nm": 29, "650 nm": 35}, "permittivity_at_633_nm": {"ε1": 0.47, "ε2": 3.4}, "dip_in_reflectance": {"wavelength_nm": 530, "reflectance_percent": 15}, "interband_ε2": {"0.5 eV": 33, "0.75 eV": 34, "1 eV": 35, "1.25 eV": 22, "1.5 eV": 12, "2 eV": 3.4, "3 eV": 6.3, "5 eV": 5.3}, "colour_CIELAB": {"L*": 50, "a*": 20, "b*": -11, "C*": 22}, "sunlight_absorbed_by_an_opaque_piece_percent": 58, "daylight_through_a_10_nm_film_percent": 73, "width_of_hyperbolic_range_eV": 0.0, "absorption_of_a_small_sphere_in_water_um2_per_um3": {"400 to 700 nm": 16, "700 to 1350 nm": 9.9}, "mean_interband_ε2_from_800_to_2500_nm": 28}, "structure": {"cell": {"a": 6.403, "b": 3.666, "c": 9.291, "beta": 102.79}, "sites": [["Zr", "2e", 0.1425, 0.25, 0.1545], ["Zr", "2e", 0.2702, 0.25, 0.505], ["S", "2e", 0.5233, 0.25, 0.3249], ["S", "2e", 0.7559, 0.25, 0.0049], ["S", "2e", 0.9626, 0.25, 0.6625]], "relaxed_in": "r²SCAN", "starting_structure": "a calculated one from the Alexandria database"}, "ground_state": {"method": "r²SCAN", "program": "dft", "energy_above_hull_meV_per_atom": 53, "magnetic_order": "none"}, "notes_on_the_results": {"notes": ["In this method it is a semimetal, whose few free carriers depend on how the Fermi level is smeared. Their plasma energy comes out about 0.8 eV (0.9 along b, 0.8 along a and 0.6 perpendicular to the ab plane), which is too rough to count as a value, and the plasmon gets none either.", "Up to 8 eV, the mean ε₂ of the transitions between bands has local peaks of 37 at 0.8 eV, 7.5 at 3.6 eV and 8.2 at 6.7 eV. It is already over 1 at 0.3 eV, the lowest energy that is looked at, so no onset is given.", "At 633 nm, by axis, ε is −1.7 + 3.3i at 45° from a, −0.65 + 3.3i along b and 3.8 + 3.6i at 33° from c. Depending on the polarisation, the reflectance runs from 19 to 39%, a contrast of 20 points.", "Between 0.5 and 5 eV, a small sphere of it in water absorbs with its most prominent peak at 1.88 eV, where its cross-section for each volume is 37 μm² per μm³ and ε is −3.3 + 4.1i for the polarisation that absorbs most. The sphere's plasmon needs ε₁ near −3.5 and a small ε₂.", "From 6.79 eV to 8 eV, the highest that is looked at, ε₁ is negative for one polarisation and positive for another, and that is the widest of several such stretches. But to count as hyperbolic it has to be larger in size than ε₂ in both, and no such range is 0.05 eV wide. Within that stretch it comes nearest at 7.36 eV, where ε is −0.92 + 5.8i nearly perpendicular to the ab plane and 1.5 + 7.0i at 8° from a.", "The remaining notes are on the crystal's structure and ground state.", "The crystal lies 53 meV per atom above another structure of this formula, one built by analogy with a form of Zr₂Se₃, in space group C2/m.", "The ground state's bands, in r²SCAN, touch or overlap only slightly, and that functional can close a real gap."]}, "run_times": {"this_property": ["r²SCAN single point with independent-particle optics (10 atoms, 294 k-points, 147-point k-mesh for the optics, 124 bands, k·p interpolation between the k-points): 28 s on 16 vCPUs (AMD EPYC)."]}}